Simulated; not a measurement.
{"title": "Zr dissolved in Pd₂Si", "series": ["Guests in Pd₂Si, on the Pd site", "Guests in Pd₂Si, on the Si site", "Zr in silicides, on a metal's site", "Zr in silicides, on a non-metal's site"], "method": "Plane-wave PAW DFT in our DFT code, in a neutral periodic cell of the ideal crystal, of fixed size, at 0 K, with no zero-point energy or spin–orbit coupling. The learned potential PET-OMat-S 1.0 proposed starting structures, and gives none of the values. r²SCAN relaxed them with quicker settings: a 2×2×2 k-mesh, a smearing of 0.2 eV, coarser grids, larger cores for a host's late metals, and plane waves that fade out around 390 eV. r²SCAN's energies are single points at those structures, on a 6×6×5 mesh (interpolated from a coarser one) with that cutoff at 390 eV and a search for lower electronic and magnetic states, and are extrapolated from a smearing of 0.1 eV to none. PBEsol, RPBE and optB86b-vdW gave single points on the coarse mesh, with spin only where r²SCAN has moments and with those structures stretched to each one's own lattice, and take r²SCAN's correction for the mesh.", "definitions": "A solution energy is that of putting one guest atom in the crystal, and is positive where that costs energy. The guest comes from hexagonal close-packed Zr. A removed host atom goes to a reservoir at either of two limits. Each is where the host meets that pure element (face-centred cubic Pd; diamond-cubic Si) or, if that comes first, where the other element's vacancies cost nothing. Each method has its own limits, which are named as in r²SCAN. These are outer bounds, which ignore antisites, the host's other compounds and any that the guest would form. A relaxation volume is by how much the defect would swell the crystal at a fixed shape (which the bulk modulus also assumes), from the cell's pressure. The strain energy is roughly what that swelling would take off the solution energy, and hasn't been taken off. A route's highest saddle includes the making of any vacancy, and so is its activation energy in equilibrium, along its easiest direction. Routes and sites that aren't listed aren't compared, and may be lower.", "known_errors": "These solution energies haven't been checked against measurements. In compounds, activation energies were on average 51% off the measured ones, and 9 of 10 were too high. That misses our mark for the values. In tests, a final mesh 1.6 times as dense moved 9 solution energies by 0.03 eV on average (0.9% of their size, and 0.06 eV at most). Cells of twice the size moved 15 solution energies by 0.05 eV on average (1.4% of their size, and 0.19 eV at most). VASP in our DFT code's place moved 9 solution energies by 0.01 eV on average (0.3% of their size, and 0.03 eV at most).", "doubts": ["Some of these results are doubtful; see the notes after them."], "host": {"name": "Pd₂Si", "structure": "Fe₂P type", "space_group": "P-62m (189)", "r²SCAN lattice constants, Å": [6.468, 6.468, 3.505], "r²SCAN bulk modulus, GPa": 194, "supercell": "108 sites, at least 11.2 Å from their images", "formation energy, eV per atom": {"r²SCAN": -0.69, "PBEsol": -0.76, "RPBE": -0.66, "optB86b-vdW": -0.67}, "r²SCAN mean Bader charges, e": {"Pd": -0.39, "Si": 0.78}, "r²SCAN chemical potentials, in eV from the pure elements'": {"Pd-rich": {"Pd": 0.0, "Si": -2.08}, "Si-rich": {"Pd": -1.04, "Si": 0.0}}}, "sites": {"on the Pd site": {"solution energy, eV": {"against pure Pd": {"r²SCAN": -0.31, "PBEsol": -0.26, "RPBE": -0.33, "optB86b-vdW": -0.32}, "Pd-rich": {"r²SCAN": -0.31, "PBEsol": -0.26, "RPBE": -0.33, "optB86b-vdW": -0.32}, "Si-rich": {"r²SCAN": -1.35, "PBEsol": -1.41, "RPBE": -1.32, "optB86b-vdW": -1.33}}, "agreement": "r²SCAN, PBEsol, RPBE and optB86b-vdW put its value against pure Pd from -0.33 to -0.26 eV, a spread of 23% of r²SCAN's value.", "in r²SCAN": {"guest's nearest atoms' distances, Å": {"Pd": [2.8, 2.8, 2.94, 2.94, 2.94, 2.95, 3.15, 3.18, 3.28, 3.32, 3.48, 3.48], "Si": [2.82, 2.82, 2.82, 2.82, 2.87]}, "guest's Bader charge, e": 1.72, "guest's Bader volume, Å³": 13.0, "guest's moment, μB": 0.0, "relaxation volume, Å³": 7.4, "those distances in the perfect crystal, Å": {"Si": [2.41, 2.41, 2.45, 2.45], "Pd": [2.82, 2.82, 2.85, 2.85, 2.85, 2.85, 2.96, 2.96]}, "guest's distance from the site, Å": 0.5, "largest move of a host atom, Å": 1.98, "strain energy of the fixed cell, eV": 0.02, "atoms around the guest (x y z from it, Å)": "Pd 1.04 1.79 1.89; Pd 1.04 1.79 -1.89; Si -1.40 1.44 -1.98; Si -1.40 1.44 1.98; Si 1.95 -0.50 -1.97; Si 1.95 -0.50 1.97; Si -1.43 -2.49 0.00; Pd -2.21 -0.91 1.72; Pd -2.21 -0.91 -1.72; Pd 0.33 -2.37 1.72; Pd 0.33 -2.37 -1.72; Pd 3.00 0.96 0.00; Pd -0.66 3.11 0.00; Pd -3.08 1.12 0.00; Pd 2.53 -2.15 0.00; Pd -0.10 -0.18 3.47; Pd -0.10 -0.18 -3.48", "each Wyckoff site's energy over the lowest, with the quicker settings, eV": [["3f", 0.0], ["3g", 0.01]]}}, "on the Si site": {"solution energy, eV": {"against pure Si": {"r²SCAN": 0.46, "PBEsol": 0.84, "RPBE": 0.43, "optB86b-vdW": 0.5}, "Pd-rich": {"r²SCAN": -1.62, "PBEsol": -1.46, "RPBE": -1.56, "optB86b-vdW": -1.52}, "Si-rich": {"r²SCAN": 0.46, "PBEsol": 0.84, "RPBE": 0.43, "optB86b-vdW": 0.5}}, "agreement": "r²SCAN, PBEsol, RPBE and optB86b-vdW put its value against pure Si from 0.43 to 0.84 eV, a spread of 89% of r²SCAN's value.", "in r²SCAN": {"guest's nearest atoms' distances, Å": {"Pd": [2.62, 2.62, 2.62, 2.68, 2.68, 2.69, 3.01, 3.01, 3.01], "Si": [3.09]}, "guest's Bader charge, e": 1.78, "guest's Bader volume, Å³": 12.7, "guest's moment, μB": 0.0, "relaxation volume, Å³": 12.4, "those distances in the perfect crystal, Å": {"Pd": [2.41, 2.41, 2.41, 2.65, 2.65, 2.65, 2.65, 2.65, 2.65]}, "guest's distance from the site, Å": 0.63, "largest move of a host atom, Å": 0.5, "strain energy of the fixed cell, eV": 0.06, "atoms around the guest (x y z from it, Å)": "Pd 1.62 -1.96 -0.61; Pd -2.51 -0.41 -0.61; Pd 0.89 2.39 -0.61; Pd -1.69 1.77 1.09; Pd -0.68 -2.36 1.09; Pd 2.38 0.59 1.09; Pd -1.19 1.48 -2.33; Pd -0.69 -1.76 -2.34; Pd 1.87 0.29 -2.34; Si 0.00 0.01 3.09", "each Wyckoff site's energy over the lowest, with the quicker settings, eV": [["2c", 0.0], ["1b", 1.36]]}}}, "compared": {"Pd-rich": {"lowest of these sites": {"r²SCAN": "Si site", "PBEsol": "Si site", "RPBE": "Si site", "optB86b-vdW": "Si site"}, "each route's highest saddle over the guest on its lowest site, eV": {"by Pd vacancies": {"r²SCAN": 4.15, "PBEsol": 4.32, "RPBE": 3.87, "optB86b-vdW": 4.18}}}, "Si-rich": {"lowest of these sites": {"r²SCAN": "Pd site", "PBEsol": "Pd site", "RPBE": "Pd site", "optB86b-vdW": "Pd site"}, "each route's highest saddle over the guest on its lowest site, eV": {"by Pd vacancies": {"r²SCAN": 1.8, "PBEsol": 1.98, "RPBE": 1.64, "optB86b-vdW": 1.96}}}}, "notes_on_the_results": {"doubts": ["With the guest on the Pd site the whole cell distorts (its far half by 0.62 Å), so that energy may depend much on the cell's size.", "The route by Pd vacancies has doubts, which its own record lists."]}, "run_times": ["r²SCAN relaxation of the perfect supercell, in our DFT code (108 atoms): 83 s on 16 vCPUs (AMD EPYC).", "r²SCAN single points at the full cutoff, on the fine mesh with a search for lower electronic states, and on the coarse mesh, in our DFT code, 3 runs (108 atoms): 28 to 33 s each on one H100.", "single points in PBEsol, RPBE, optB86b-vdW, in our DFT code, 3 runs (108 atoms): 10 to 11 s each on one H100.", "relaxations of a reference crystal or molecule in each functional, in our DFT code, 8 runs (1 to 9 atoms): 5 to 43 s each on 8 vCPUs (AMD EPYC, Intel Xeon).", "a search for single sites' forms with the learned potential PET-OMat-S 1.0, which only proposes structures, 2 runs (108 atoms): 202 to 218 s each on 4 vCPUs (AMD EPYC).", "r²SCAN relaxations of one site, in our DFT code, 2 runs (108 atoms): 624 to 1,227 s each on 8 vCPUs (AMD EPYC 9755)."]}